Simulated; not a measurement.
{"formula": "BiScIn2O6", "space_group": "R3", "property": "elastic stiffness", "method": {"name": "r²SCAN, from the stresses under strains of about 1% with the atoms relaxed, at 0 K", "program": "dft", "known_error": "In our tests of r²SCAN on semiconductors and insulators without moments, the bulk modulus was typically 6% from the measured one (167 crystals), and the shear modulus 4%, mostly too high (57)."}, "notes": ["The constants are the independent ones, in Voigt's notation, with x along a and y in the plane of a and b.", "The first three moduli are a polycrystal's, as Hill's means of Reuss's and Voigt's bounds, and they give the sound speeds and the Debye temperature. The hydrostatic bulk modulus is a single crystal's, in the limit of zero pressure. The minimum conductivity is Cahill's estimate of what vibrations alone would carry in the same solid fully disordered, at high temperature, and isn't the crystal's.", "An elastically stable crystal can still have unstable vibrations.", "The values leave out spin–orbit coupling.", "The remaining notes are on the crystal's structure and ground state.", "With spin–orbit coupling a gap in r²SCAN is usually too narrow, so it needn't be nearer the real one than the gap without."], "structure": {"cell": {"a": 5.605, "c": 14.685}, "sites": [["Bi", "3a", 0, 0, 0], ["Sc", "3a", 0, 0, 0.4883], ["In", "3a", 0, 0, 0.2759], ["In", "3a", 0, 0, 0.7814], ["O", "9b", 0.0265, 0.6689, 0.5479], ["O", "9b", 0.0344, 0.2954, 0.3859]], "relaxed_in": "r²SCAN", "starting_structure": "a calculated one from the Alexandria database"}, "values": {"bulk_modulus_GPa": 157, "shear_modulus_GPa": 57.8, "young_modulus_GPa": 154, "poisson_ratio": 0.34, "elastically_stable": true, "elastic_constants_GPa": {"C11": 264, "C12": 147, "C13": 111, "C33": 187, "C44": 59.6, "C14": 4.0, "C15": 7.4}, "density_g_per_cm3": 7.23, "hydrostatic_bulk_modulus_GPa": 153, "bulk_modulus_bounds_GPa": [153, 161], "shear_modulus_bounds_GPa": [56.9, 58.6], "universal_anisotropy_index": 0.2, "bulk_over_shear_modulus": 2.72, "young_moduli_along_x_y_z_GPa": [162, 162, 128], "linear_compressibilities_along_x_y_z_per_TPa": [1.46, 1.46, 3.62], "longitudinal_sound_speed_km_per_s": 5.69, "transverse_sound_speed_km_per_s": 2.83, "mean_sound_speed_km_per_s": 3.17, "debye_temperature_K": 399, "minimum_lattice_thermal_conductivity_W_per_m_K": 1.1}, "ground_state": {"method": "r²SCAN", "program": "dft", "energy_above_hull_meV_per_atom": 78, "magnetic_order": "none"}, "notes_on_the_results": {"notes": ["The remaining notes are on the crystal's structure and ground state.", "Without spin–orbit coupling, a wide gap in r²SCAN of an oxide of Bi is typically within about 10% of the measured edge of absorption."]}, "run_times": {"this_property": ["r²SCAN relaxation in a fixed cell for the elastic constants, 4 runs (10 atoms, 5×5×5 k-mesh, 5 steps): 10 to 20 s each on 16 vCPUs (AMD EPYC), summing to 57 s.", "r²SCAN relaxation in a fixed cell for the elastic constants (10 atoms, 5×5×5 k-mesh, 2 steps): 10 s on 4 vCPUs (AMD EPYC).", "Together these used 16 vCPU-minutes."]}}